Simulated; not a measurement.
{"formula": "Y2GeO4(CO3)", "space_group": "P-1", "property": "band gap under pressure", "method": {"name": "r²SCAN, from cells of slightly less and more volume with the shape and atoms relaxed, at 0 K", "program": "dft", "known_error": "In our tests of r²SCAN on nine mostly stiff crystals without moments, the gap's dE/d ln V was on average 1.0 eV from the measured one and its dE/dP 7 meV per GPa, though a soft crystal's error per GPa can be many times that."}, "notes": ["The remaining notes are on the crystal's structure and ground state.", "The gap in r²SCAN is typically 20 to 30% too narrow, by our tests."], "values": {"gap_slope_with_pressure_meV_per_GPa": 47.4, "gap_slope_with_log_volume_eV": -6.15, "least_direct_gap_slope_with_log_volume_eV": -6.15, "hydrostatic_bulk_modulus_GPa": 130}, "structure": {"cell": {"a": 6.566, "b": 6.703, "c": 6.729, "alpha": 96.78, "beta": 116, "gamma": 92.9}, "sites": [["Y", "2i", 0.2474, 0.3273, 0.3186], ["Y", "2i", 0.2508, 0.0862, 0.8001], ["Ge", "2i", 0.2368, 0.8376, 0.2547], ["C", "2i", 0.3041, 0.5878, 0.7693], ["O", "2i", 0.039, 0.2477, 0.9514], ["O", "2i", 0.1578, 0.712, 0.7543], ["O", "2i", 0.163, 0.0242, 0.4166], ["O", "2i", 0.234, 0.402, 0.669], ["O", "2i", 0.3744, 0.6569, 0.4118], ["O", "2i", 0.3974, 0.9769, 0.1586], ["O", "2i", 0.4821, 0.354, 0.1228]], "relaxed_in": "r²SCAN", "starting_structure": "a guess, made by putting other elements into another crystal's structure, and relaxing or resizing it with learned potentials"}, "ground_state": {"method": "r²SCAN", "program": "dft", "energy_above_hull_meV_per_atom": 0, "band_gap_eV": 5.02, "magnetic_order": "none"}, "notes_on_the_results": {"notes": ["With 2% less and more volume (steps of 0.02 in ln V), and the shape and atoms relaxed, the pressure changes by +2.71 and −2.49 GPa, which is a bulk modulus of 130 GPa. Each 1% of volume changes a by 0.34%, b by 0.37% and c by 0.32%, and the angles too.", "The r²SCAN gap changes by +123 meV when squeezed and by −123 meV when stretched, so dE/d ln V is −6.15 eV and dE/dP is 47.4 meV per GPa.", "The gap stays direct, so the least direct gap has nearly the same slope."]}, "run_times": {"this_property": ["r²SCAN relaxation in a fixed cell, 9 runs (22 atoms, 180 k-points): from 31 s (4 steps) to 51 s (6 steps) on 16 vCPUs (AMD EPYC), summing to 6.0 min.", "r²SCAN single point with band energies, 3 runs (22 atoms, 48 k-points, bands at 68 k-points): 9 to 14 s each on 16 vCPUs (AMD EPYC), summing to 35 s.", "Together these used 1.8 vCPU-hours."]}}